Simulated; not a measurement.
{"series": "one dangling bond's passivants (at H170, a dangling bond on N, backed by two Si) in a stack of Si₃N₄ on the polar faces of Al₀.₂₅Ga₀.₇₅N, by the passivant", "what_changes": "the passivant", "about": "These values are gathered from the members' own records, and the series may have further members that aren't given here. A pair of members is compared in the methods that have both. The methods disagree on it if two put it in opposite orders, each by more than any stated margin, and it's otherwise too close to tell if one is within that margin. Signs are counted likewise. A percentage is null where the mean size is within the margin. Agreement between methods doesn't show that they're right.", "quantities": [{"quantity": "the binding energy against the free atoms or radicals, in eV, with the Fermi level at mid-gap in Al₀.₂₅Ga₀.₇₅N", "methods_and_checks": ["Plane-wave PAW DFT, with waves that fade out about a cutoff of 510 eV and end at 561, the one k-point (¼, ¼, ¼) and 0.01 eV of Gaussian smearing. The meta-GGA r²SCAN and the screened hybrid HSE06 each relaxed all the atoms, at a fixed lattice. The learned potential PET-MAD proposed the forms. Each defect is in its lowest held charge, and a group such as OH is whole unless a note says otherwise. A layer's band edges are calculated apart, in the same functional on a k-mesh, and lined up by the potential at its inner atoms. They are the bulk material's, and lack a thin layer's confinement, though a monolayer's are those of the lone sheet. A crystal's have r²SCAN's shift from spin–orbit coupling, which nothing else has, and a glass's lie in the tails of its bands. Against 10 measured activation energies of H₂'s reaction with dangling bonds and of the H's loss, with zero-point terms, HSE06 was 0.35 eV off on average (16% of their size). That missed our marks, but beat predicting no change between like cases. The others' mean misses were: HISS 0.36 eV (17%), r²SCAN 0.39 eV (18%). At the Si and Ge of a channel, its barriers counted from H₂ in the gas were on average 0.33 eV too low (21%), and its energies to free an H atom 0.48 eV too high (18%). Some of the measured barriers count from H₂ dissolved in the oxide, which could move that first error by 0.1 eV (6%) either way. Those are all in Si, SiGe, SiC or SiO₂, and no other material's, passivant's or step's energy was checked. r²SCAN's anharmonic X–H stretches were on average 2.6% from 12 measured ones, some of them on free surfaces. That failed our check, as it did no better between like cases than predicting no change. Against 10 measured levels of dangling bonds at Si and SiC under SiO₂, HSE06 was 0.58 eV off on average (28% of the gap). That failed our check, as it did no better between like cases than predicting no change. On Si its +1/0 levels were on average 0.31 eV too low (28%), and its 0/−1 levels 0.13 eV too high (12%). On SiC those of a C adatom over a second-layer C, which may not be the measured centre, were 2.01 eV too high (62%). On the hollow site, which was tried afterwards, its +1/0 level was 0.43 eV too low (13%), and its 0/−1 level 0.92 eV too high (28%). Against 46 measured levels of main-group defects in bulk crystals, placed in the middle of such stacks' channels, HSE06 gave a value for 43, and was 0.13 eV off on average (7% of the gap). That missed our marks, but beat predicting no change between like cases. Against 24 measured levels of transition metals placed likewise, HSE06 was 0.18 eV off on average (13% of the gap). That passed our check. Against 9 measured levels in insulators, which are less surely assigned, HSE06 gave a value for 7, and was 0.54 eV off on average (8% of the insulator's calculated gap), mostly too low. That missed our marks, but beat predicting no change between like cases. Against 36 measured valence offsets at insulators, HSE06 was 0.73 eV off on average (36% of their size), mostly too low. That missed our marks, but beat predicting no change between like cases. HSE06's isotropic hyperfine couplings were a median of 22% from 9 measured ones. That missed our marks, but beat predicting no change between like cases. For Si₃N₄ on the polar faces of Al₀.₂₅Ga₀.₇₅N, the HSE06 barrier for holes from Al₀.₂₅Ga₀.₇₅N into amorphous Si₃N₄, at its (0001) face, is 0.83 eV (19% of the latter layer's calculated gap) under one laboratory's measurement. For Si₃N₄ on the polar faces of Al₀.₂₅Ga₀.₇₅N, the HSE06 barrier for electrons from Al₀.₂₅Ga₀.₇₅N into amorphous Si₃N₄, at its (0001) face, is 0.70 eV (94%) over one laboratory's measurement. At the nitride's K centre (a dangling bond on Si with three N behind it), HSE06 had the neutral's spin on that Si, as measured, at 6 of 6 sites, and the measured negative U at 2 of 6 sites (with no value at 1). The mean of its two levels was 1.22 eV too low (27% of the gap). This is no independent check. "], "members": [{"member": "F", "note": "At mid-gap HSE06 has the charge −1 when bare, and −1 with the passivant. The stack was built round an H atom at this site, so a larger passivant may have less room than one that was there as the insulator grew. In HSE06's charge −1 the passivant has left the defect's own atoms, and bonds to Si231. In HSE06's charge −2 the passivant has left the defect's own atoms, and bonds to Si231. Bare: In HSE06's charge −1 every held start rebonded, so that the defect left the site at which it was made, or spread into the glass. A level to a charge that stayed includes that rearrangement, which needn't be undone when the carrier returns. With the passivant: In HSE06's charge −1 and −2 every held start rebonded, so that the defect left the site at which it was made, or spread into the glass. A level to a charge that stayed includes that rearrangement, which needn't be undone when the carrier returns. With the passivant: In r²SCAN charge 0 lies 0.15 eV lower, by its relaxation alone, once the defect has moved to a site nearby, which isn't counted here.", "HSE06": 1.88, "HISS": 1.94, "r²SCAN": 2.3}, {"member": "H", "note": "At mid-gap HSE06 has the charge −1 when bare, and 0 with the passivant. Bare: In HSE06's charge −1 every held start rebonded, so that the defect left the site at which it was made, or spread into the glass. A level to a charge that stayed includes that rearrangement, which needn't be undone when the carrier returns.", "HSE06": 3.84, "HISS": 3.85, "r²SCAN": 3.71}], "agreement": {"margin": 0.05, "all methods": {"on_each_member's_sign": {"agree": 2, "disagree": 0}, "on_each_pair's_order": {"agree": 1, "disagree": 0}}, "HISS against HSE06": {"on_each_member's_sign": {"agree": 2, "disagree": 0}, "on_each_pair's_order": {"agree": 1, "disagree": 0}, "mean_difference": 0.035, "mean_absolute_difference_as_percent_of_the_mean_size": 1.2, "mean_absolute_difference_in_changes_between_members_as_percent_of_their_mean_size": 2.6}, "r²SCAN against HSE06": {"on_each_member's_sign": {"agree": 2, "disagree": 0}, "on_each_pair's_order": {"agree": 1, "disagree": 0}, "mean_difference": 0.145, "mean_absolute_difference_as_percent_of_the_mean_size": 9.6, "mean_absolute_difference_in_changes_between_members_as_percent_of_their_mean_size": 28.1}}}, {"quantity": "the energy that passivation takes up, in eV, with atoms exchanged with their elements and the Fermi level at mid-gap in Al₀.₂₅Ga₀.₇₅N", "methods_and_checks": ["Plane-wave PAW DFT, with waves that fade out about a cutoff of 510 eV and end at 561, the one k-point (¼, ¼, ¼) and 0.01 eV of Gaussian smearing. The meta-GGA r²SCAN and the screened hybrid HSE06 each relaxed all the atoms, at a fixed lattice. The learned potential PET-MAD proposed the forms. Each defect is in its lowest held charge, and a group such as OH is whole unless a note says otherwise. A layer's band edges are calculated apart, in the same functional on a k-mesh, and lined up by the potential at its inner atoms. They are the bulk material's, and lack a thin layer's confinement, though a monolayer's are those of the lone sheet. A crystal's have r²SCAN's shift from spin–orbit coupling, which nothing else has, and a glass's lie in the tails of its bands. Against 10 measured activation energies of H₂'s reaction with dangling bonds and of the H's loss, with zero-point terms, HSE06 was 0.35 eV off on average (16% of their size). That missed our marks, but beat predicting no change between like cases. The others' mean misses were: HISS 0.36 eV (17%), r²SCAN 0.39 eV (18%). At the Si and Ge of a channel, its barriers counted from H₂ in the gas were on average 0.33 eV too low (21%), and its energies to free an H atom 0.48 eV too high (18%). Some of the measured barriers count from H₂ dissolved in the oxide, which could move that first error by 0.1 eV (6%) either way. Those are all in Si, SiGe, SiC or SiO₂, and no other material's, passivant's or step's energy was checked. r²SCAN's anharmonic X–H stretches were on average 2.6% from 12 measured ones, some of them on free surfaces. That failed our check, as it did no better between like cases than predicting no change. Against 10 measured levels of dangling bonds at Si and SiC under SiO₂, HSE06 was 0.58 eV off on average (28% of the gap). That failed our check, as it did no better between like cases than predicting no change. On Si its +1/0 levels were on average 0.31 eV too low (28%), and its 0/−1 levels 0.13 eV too high (12%). On SiC those of a C adatom over a second-layer C, which may not be the measured centre, were 2.01 eV too high (62%). On the hollow site, which was tried afterwards, its +1/0 level was 0.43 eV too low (13%), and its 0/−1 level 0.92 eV too high (28%). Against 46 measured levels of main-group defects in bulk crystals, placed in the middle of such stacks' channels, HSE06 gave a value for 43, and was 0.13 eV off on average (7% of the gap). That missed our marks, but beat predicting no change between like cases. Against 24 measured levels of transition metals placed likewise, HSE06 was 0.18 eV off on average (13% of the gap). That passed our check. Against 9 measured levels in insulators, which are less surely assigned, HSE06 gave a value for 7, and was 0.54 eV off on average (8% of the insulator's calculated gap), mostly too low. That missed our marks, but beat predicting no change between like cases. Against 36 measured valence offsets at insulators, HSE06 was 0.73 eV off on average (36% of their size), mostly too low. That missed our marks, but beat predicting no change between like cases. HSE06's isotropic hyperfine couplings were a median of 22% from 9 measured ones. That missed our marks, but beat predicting no change between like cases. For Si₃N₄ on the polar faces of Al₀.₂₅Ga₀.₇₅N, the HSE06 barrier for holes from Al₀.₂₅Ga₀.₇₅N into amorphous Si₃N₄, at its (0001) face, is 0.83 eV (19% of the latter layer's calculated gap) under one laboratory's measurement. For Si₃N₄ on the polar faces of Al₀.₂₅Ga₀.₇₅N, the HSE06 barrier for electrons from Al₀.₂₅Ga₀.₇₅N into amorphous Si₃N₄, at its (0001) face, is 0.70 eV (94%) over one laboratory's measurement. At the nitride's K centre (a dangling bond on Si with three N behind it), HSE06 had the neutral's spin on that Si, as measured, at 6 of 6 sites, and the measured negative U at 2 of 6 sites (with no value at 1). The mean of its two levels was 1.22 eV too low (27% of the gap). This is no independent check. "], "members": [{"member": "F", "note": "At mid-gap HSE06 has the charge −1 when bare, and −1 with the passivant. The stack was built round an H atom at this site, so a larger passivant may have less room than one that was there as the insulator grew. In HSE06's charge −1 the passivant has left the defect's own atoms, and bonds to Si231. In HSE06's charge −2 the passivant has left the defect's own atoms, and bonds to Si231. Bare: In HSE06's charge −1 every held start rebonded, so that the defect left the site at which it was made, or spread into the glass. A level to a charge that stayed includes that rearrangement, which needn't be undone when the carrier returns. With the passivant: In HSE06's charge −1 and −2 every held start rebonded, so that the defect left the site at which it was made, or spread into the glass. A level to a charge that stayed includes that rearrangement, which needn't be undone when the carrier returns. With the passivant: In r²SCAN charge 0 lies 0.15 eV lower, by its relaxation alone, once the defect has moved to a site nearby, which isn't counted here.", "HSE06": -1.1, "HISS": -1.29, "r²SCAN": -1.45}, {"member": "H", "note": "At mid-gap HSE06 has the charge −1 when bare, and 0 with the passivant. Bare: In HSE06's charge −1 every held start rebonded, so that the defect left the site at which it was made, or spread into the glass. A level to a charge that stayed includes that rearrangement, which needn't be undone when the carrier returns.", "HSE06": -1.57, "HISS": -1.58, "r²SCAN": -1.37}, {"member": "Se in place of the N", "note": "At mid-gap HSE06 has the charge −1 when bare, and 0 with the passivant. Bare: In HSE06's charge −1 every held start rebonded, so that the defect left the site at which it was made, or spread into the glass. A level to a charge that stayed includes that rearrangement, which needn't be undone when the carrier returns. With the passivant: In HSE06 these atoms have left their sites in the clean stack, by up to 1.6 Å: in charge −1 and −2, Se293. The energies and levels of such a charge include that rearrangement. ", "HSE06": 0.71, "HISS": 0.87, "r²SCAN": 0.98}], "agreement": {"margin": 0.05, "all methods": {"on_each_member's_sign": {"agree": 3, "disagree": 0}, "on_each_pair's_order": {"agree": 2, "disagree": 1}}, "HISS against HSE06": {"on_each_member's_sign": {"agree": 3, "disagree": 0}, "on_each_pair's_order": {"agree": 3, "disagree": 0}, "mean_difference": -0.0133, "mean_absolute_difference_as_percent_of_the_mean_size": 10.7, "mean_absolute_difference_in_changes_between_members_as_percent_of_their_mean_size": 15.4}, "r²SCAN against HSE06": {"on_each_member's_sign": {"agree": 3, "disagree": 0}, "on_each_pair's_order": {"agree": 2, "disagree": 1}, "mean_difference": 0.04, "mean_absolute_difference_as_percent_of_the_mean_size": 24.3, "mean_absolute_difference_in_changes_between_members_as_percent_of_their_mean_size": 27.2}}}, {"quantity": "the level 0/−1 with the passivant, in eV over the valence edge of Al₀.₂₅Ga₀.₇₅N", "methods_and_checks": ["Plane-wave PAW DFT, with waves that fade out about a cutoff of 510 eV and end at 561, the one k-point (¼, ¼, ¼) and 0.01 eV of Gaussian smearing. The meta-GGA r²SCAN and the screened hybrid HSE06 each relaxed all the atoms, at a fixed lattice. The learned potential PET-MAD proposed the forms. Each defect is in its lowest held charge, and a group such as OH is whole unless a note says otherwise. A layer's band edges are calculated apart, in the same functional on a k-mesh, and lined up by the potential at its inner atoms. They are the bulk material's, and lack a thin layer's confinement, though a monolayer's are those of the lone sheet. A crystal's have r²SCAN's shift from spin–orbit coupling, which nothing else has, and a glass's lie in the tails of its bands. Against 10 measured activation energies of H₂'s reaction with dangling bonds and of the H's loss, with zero-point terms, HSE06 was 0.35 eV off on average (16% of their size). That missed our marks, but beat predicting no change between like cases. The others' mean misses were: HISS 0.36 eV (17%), r²SCAN 0.39 eV (18%). At the Si and Ge of a channel, its barriers counted from H₂ in the gas were on average 0.33 eV too low (21%), and its energies to free an H atom 0.48 eV too high (18%). Some of the measured barriers count from H₂ dissolved in the oxide, which could move that first error by 0.1 eV (6%) either way. Those are all in Si, SiGe, SiC or SiO₂, and no other material's, passivant's or step's energy was checked. r²SCAN's anharmonic X–H stretches were on average 2.6% from 12 measured ones, some of them on free surfaces. That failed our check, as it did no better between like cases than predicting no change. Against 10 measured levels of dangling bonds at Si and SiC under SiO₂, HSE06 was 0.58 eV off on average (28% of the gap). That failed our check, as it did no better between like cases than predicting no change. On Si its +1/0 levels were on average 0.31 eV too low (28%), and its 0/−1 levels 0.13 eV too high (12%). On SiC those of a C adatom over a second-layer C, which may not be the measured centre, were 2.01 eV too high (62%). On the hollow site, which was tried afterwards, its +1/0 level was 0.43 eV too low (13%), and its 0/−1 level 0.92 eV too high (28%). Against 46 measured levels of main-group defects in bulk crystals, placed in the middle of such stacks' channels, HSE06 gave a value for 43, and was 0.13 eV off on average (7% of the gap). That missed our marks, but beat predicting no change between like cases. Against 24 measured levels of transition metals placed likewise, HSE06 was 0.18 eV off on average (13% of the gap). That passed our check. Against 9 measured levels in insulators, which are less surely assigned, HSE06 gave a value for 7, and was 0.54 eV off on average (8% of the insulator's calculated gap), mostly too low. That missed our marks, but beat predicting no change between like cases. Against 36 measured valence offsets at insulators, HSE06 was 0.73 eV off on average (36% of their size), mostly too low. That missed our marks, but beat predicting no change between like cases. HSE06's isotropic hyperfine couplings were a median of 22% from 9 measured ones. That missed our marks, but beat predicting no change between like cases. For Si₃N₄ on the polar faces of Al₀.₂₅Ga₀.₇₅N, the HSE06 barrier for holes from Al₀.₂₅Ga₀.₇₅N into amorphous Si₃N₄, at its (0001) face, is 0.83 eV (19% of the latter layer's calculated gap) under one laboratory's measurement. For Si₃N₄ on the polar faces of Al₀.₂₅Ga₀.₇₅N, the HSE06 barrier for electrons from Al₀.₂₅Ga₀.₇₅N into amorphous Si₃N₄, at its (0001) face, is 0.70 eV (94%) over one laboratory's measurement. At the nitride's K centre (a dangling bond on Si with three N behind it), HSE06 had the neutral's spin on that Si, as measured, at 6 of 6 sites, and the measured negative U at 2 of 6 sites (with no value at 1). The mean of its two levels was 1.22 eV too low (27% of the gap). This is no independent check. "], "members": [{"member": "F", "note": "The stack was built round an H atom at this site, so a larger passivant may have less room than one that was there as the insulator grew. In HSE06's charge −1 the passivant has left the defect's own atoms, and bonds to Si231. In HSE06's charge −2 the passivant has left the defect's own atoms, and bonds to Si231. Bare: In HSE06's charge −1 every held start rebonded, so that the defect left the site at which it was made, or spread into the glass. A level to a charge that stayed includes that rearrangement, which needn't be undone when the carrier returns. With the passivant: In HSE06's charge −1 and −2 every held start rebonded, so that the defect left the site at which it was made, or spread into the glass. A level to a charge that stayed includes that rearrangement, which needn't be undone when the carrier returns. With the passivant: In r²SCAN charge 0 lies 0.15 eV lower, by its relaxation alone, once the defect has moved to a site nearby, which isn't counted here.", "HSE06": 1.44, "HISS": 1.72, "TASK": 0.65, "r²SCAN": 0.64}, {"member": "Se in place of the N", "note": "In HSE06 these two charges are never the lowest together. Bare: In HSE06's charge −1 every held start rebonded, so that the defect left the site at which it was made, or spread into the glass. A level to a charge that stayed includes that rearrangement, which needn't be undone when the carrier returns. With the passivant: In HSE06 these atoms have left their sites in the clean stack, by up to 1.6 Å: in charge −1 and −2, Se293. The energies and levels of such a charge include that rearrangement. ", "HSE06": 3.89, "HISS": 4.45, "TASK": 3.66, "r²SCAN": 3.23}], "agreement": {"margin": 0.05, "HISS against HSE06": {"on_each_member's_sign": {"agree": 2, "disagree": 0}, "on_each_pair's_order": {"agree": 1, "disagree": 0}, "mean_difference": 0.42, "mean_absolute_difference_as_percent_of_the_mean_size": 15.8, "mean_absolute_difference_in_changes_between_members_as_percent_of_their_mean_size": 11.4}, "TASK against HSE06": {"on_each_member's_sign": {"agree": 2, "disagree": 0}, "on_each_pair's_order": {"agree": 1, "disagree": 0}, "mean_difference": -0.51, "mean_absolute_difference_as_percent_of_the_mean_size": 19.1, "mean_absolute_difference_in_changes_between_members_as_percent_of_their_mean_size": 22.9}, "r²SCAN against HSE06": {"on_each_member's_sign": {"agree": 2, "disagree": 0}, "on_each_pair's_order": {"agree": 1, "disagree": 0}, "mean_difference": -0.73, "mean_absolute_difference_as_percent_of_the_mean_size": 27.4, "mean_absolute_difference_in_changes_between_members_as_percent_of_their_mean_size": 5.7}}}, {"quantity": "the level −1/−2 with the passivant, in eV over the valence edge of Al₀.₂₅Ga₀.₇₅N", "methods_and_checks": ["Plane-wave PAW DFT, with waves that fade out about a cutoff of 510 eV and end at 561, the one k-point (¼, ¼, ¼) and 0.01 eV of Gaussian smearing. The meta-GGA r²SCAN and the screened hybrid HSE06 each relaxed all the atoms, at a fixed lattice. The learned potential PET-MAD proposed the forms. Each defect is in its lowest held charge, and a group such as OH is whole unless a note says otherwise. A layer's band edges are calculated apart, in the same functional on a k-mesh, and lined up by the potential at its inner atoms. They are the bulk material's, and lack a thin layer's confinement, though a monolayer's are those of the lone sheet. A crystal's have r²SCAN's shift from spin–orbit coupling, which nothing else has, and a glass's lie in the tails of its bands. Against 10 measured activation energies of H₂'s reaction with dangling bonds and of the H's loss, with zero-point terms, HSE06 was 0.35 eV off on average (16% of their size). That missed our marks, but beat predicting no change between like cases. The others' mean misses were: HISS 0.36 eV (17%), r²SCAN 0.39 eV (18%). At the Si and Ge of a channel, its barriers counted from H₂ in the gas were on average 0.33 eV too low (21%), and its energies to free an H atom 0.48 eV too high (18%). Some of the measured barriers count from H₂ dissolved in the oxide, which could move that first error by 0.1 eV (6%) either way. Those are all in Si, SiGe, SiC or SiO₂, and no other material's, passivant's or step's energy was checked. r²SCAN's anharmonic X–H stretches were on average 2.6% from 12 measured ones, some of them on free surfaces. That failed our check, as it did no better between like cases than predicting no change. Against 10 measured levels of dangling bonds at Si and SiC under SiO₂, HSE06 was 0.58 eV off on average (28% of the gap). That failed our check, as it did no better between like cases than predicting no change. On Si its +1/0 levels were on average 0.31 eV too low (28%), and its 0/−1 levels 0.13 eV too high (12%). On SiC those of a C adatom over a second-layer C, which may not be the measured centre, were 2.01 eV too high (62%). On the hollow site, which was tried afterwards, its +1/0 level was 0.43 eV too low (13%), and its 0/−1 level 0.92 eV too high (28%). Against 46 measured levels of main-group defects in bulk crystals, placed in the middle of such stacks' channels, HSE06 gave a value for 43, and was 0.13 eV off on average (7% of the gap). That missed our marks, but beat predicting no change between like cases. Against 24 measured levels of transition metals placed likewise, HSE06 was 0.18 eV off on average (13% of the gap). That passed our check. Against 9 measured levels in insulators, which are less surely assigned, HSE06 gave a value for 7, and was 0.54 eV off on average (8% of the insulator's calculated gap), mostly too low. That missed our marks, but beat predicting no change between like cases. Against 36 measured valence offsets at insulators, HSE06 was 0.73 eV off on average (36% of their size), mostly too low. That missed our marks, but beat predicting no change between like cases. HSE06's isotropic hyperfine couplings were a median of 22% from 9 measured ones. That missed our marks, but beat predicting no change between like cases. For Si₃N₄ on the polar faces of Al₀.₂₅Ga₀.₇₅N, the HSE06 barrier for holes from Al₀.₂₅Ga₀.₇₅N into amorphous Si₃N₄, at its (0001) face, is 0.83 eV (19% of the latter layer's calculated gap) under one laboratory's measurement. For Si₃N₄ on the polar faces of Al₀.₂₅Ga₀.₇₅N, the HSE06 barrier for electrons from Al₀.₂₅Ga₀.₇₅N into amorphous Si₃N₄, at its (0001) face, is 0.70 eV (94%) over one laboratory's measurement. At the nitride's K centre (a dangling bond on Si with three N behind it), HSE06 had the neutral's spin on that Si, as measured, at 6 of 6 sites, and the measured negative U at 2 of 6 sites (with no value at 1). The mean of its two levels was 1.22 eV too low (27% of the gap). This is no independent check. "], "members": [{"member": "F", "note": "The stack was built round an H atom at this site, so a larger passivant may have less room than one that was there as the insulator grew. In HSE06's charge −1 the passivant has left the defect's own atoms, and bonds to Si231. In HSE06's charge −2 the passivant has left the defect's own atoms, and bonds to Si231. Bare: In HSE06's charge −1 every held start rebonded, so that the defect left the site at which it was made, or spread into the glass. A level to a charge that stayed includes that rearrangement, which needn't be undone when the carrier returns. With the passivant: In HSE06's charge −1 and −2 every held start rebonded, so that the defect left the site at which it was made, or spread into the glass. A level to a charge that stayed includes that rearrangement, which needn't be undone when the carrier returns. With the passivant: In r²SCAN charge 0 lies 0.15 eV lower, by its relaxation alone, once the defect has moved to a site nearby, which isn't counted here.", "HSE06": 1.92, "HISS": 2.41, "TASK": 1.42, "r²SCAN": 1.44}, {"member": "Se in place of the N", "note": "In HSE06 these two charges are never the lowest together. Bare: In HSE06's charge −1 every held start rebonded, so that the defect left the site at which it was made, or spread into the glass. A level to a charge that stayed includes that rearrangement, which needn't be undone when the carrier returns. With the passivant: In HSE06 these atoms have left their sites in the clean stack, by up to 1.6 Å: in charge −1 and −2, Se293. The energies and levels of such a charge include that rearrangement. ", "HSE06": 3.71, "HISS": 4.23, "TASK": 3.46, "r²SCAN": 3.18}], "agreement": {"margin": 0.05, "HISS against HSE06": {"on_each_member's_sign": {"agree": 2, "disagree": 0}, "on_each_pair's_order": {"agree": 1, "disagree": 0}, "mean_difference": 0.505, "mean_absolute_difference_as_percent_of_the_mean_size": 17.9, "mean_absolute_difference_in_changes_between_members_as_percent_of_their_mean_size": 1.7}, "TASK against HSE06": {"on_each_member's_sign": {"agree": 2, "disagree": 0}, "on_each_pair's_order": {"agree": 1, "disagree": 0}, "mean_difference": -0.375, "mean_absolute_difference_as_percent_of_the_mean_size": 13.3, "mean_absolute_difference_in_changes_between_members_as_percent_of_their_mean_size": 14.0}, "r²SCAN against HSE06": {"on_each_member's_sign": {"agree": 2, "disagree": 0}, "on_each_pair's_order": {"agree": 1, "disagree": 0}, "mean_difference": -0.505, "mean_absolute_difference_as_percent_of_the_mean_size": 17.9, "mean_absolute_difference_in_changes_between_members_as_percent_of_their_mean_size": 2.8}}}]}